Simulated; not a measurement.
{"formula": "Ba3Ge6O9N4", "space_group": "P3", "property": "large polarons", "method": {"name": "r²SCAN, by Fröhlich's model and Feynman's solution of it, from the band masses, the Born charges and the vibrations at Γ", "program": "dft", "known_error": "In our tests on six simple semiconductors and halides, the electrons' coupling lay within 20% of the value that follows from measurements in five (listed by Devreese, arXiv:cond-mat/0004497) and was half of it in CuCl (whose measured phonon we took from memory), and holes, edges of d or f bands and compounds of Pb, Bi or Po weren't tested."}, "notes": ["Masses are in electron masses, at the polar phonons' energy from each band edge, and α is the Fröhlich coupling. The model leaves out short-range forces, which can trap a carrier whatever its α.", "Here k is in the reciprocal vectors of the cell that is given.", "The remaining notes are on the crystal's structure and ground state.", "The gap in r²SCAN is typically 20 to 30% too narrow, by our tests."], "values": {"electron_frohlich_coupling": 2.35, "electron_polaron_binding_meV": 106, "electron_polaron_mass_m_e": 0.64, "hole_frohlich_coupling": 11.8, "hole_polaron_binding_meV": null, "hole_polaron_mass_m_e": null, "mean_longitudinal_polar_phonon_meV": 44}, "structure": {"cell": {"a": 7.54, "c": 6.974}, "sites": [["Ba", "1a", 0, 0, 0], ["Ba", "1b", "1/3", "2/3", 0.1364], ["Ba", "1c", "2/3", "1/3", 0.1728], ["Ge", "3d", 0.037, 0.7818, 0.4745], ["Ge", "3d", 0.4456, 0.0672, 0.6996], ["O", "3d", 0.0043, 0.3745, 0.9327], ["O", "3d", 0.1165, 0.42, 0.5178], ["O", "3d", 0.2935, 0.2886, 0.2378], ["N", "1a", 0, 0, 0.5334], ["N", "3d", 0.4197, 0.2936, 0.6432]], "relaxed_in": "r²SCAN", "starting_structure": "a guess, made by putting other elements into another crystal's structure, and relaxing or resizing it with learned potentials"}, "ground_state": {"method": "r²SCAN", "program": "dft", "energy_above_hull_meV_per_atom": 1, "magnetic_order": "none"}, "notes_on_the_results": {"notes": ["ε∞ is 3.46 and ε₀ is 10.7, and 1/ε∞ − 1/ε₀, as a mean over directions, is 0.195. The longitudinal polar modes that screen most lie between 15 and 105 meV. One mean stands for them only roughly.", "Electrons, at Γ: the conductivity mass is 0.40, and α uses ⟨√m⟩² = 0.40. Summed over the polar modes, α is 2.35, and with a mean phonon of 43 meV the length √(ħ/2mω) is 14.9 Å. The polaron is bound by 106 meV, and its mass is 0.64.", "Holes, at a point near k = (0.33, 0.33, 0.23): the conductivity mass is 11, and α uses ⟨√m⟩² = 10. Summed over the polar modes, α is 11.84, and with a mean phonon of 44 meV the length √(ħ/2mω) is 2.9 Å. The polaron is bound by 775 meV, and its mass is 2800. By direction and band, the masses run from about 4.1 to 19 or more, so one mass stands for them only roughly. The polaron's binding and mass count as no value, since so strongly coupled a carrier may well trap itself and hop, which a large polaron's model doesn't describe. Many carriers would lie further from the edge than the band was followed, so the conductivity mass and the polaron's mass are rough.", "Each band within 0.12 eV of an edge is calculated out to 0.4 Å⁻¹ from it, and interpolated smoothly between the calculated directions. The conductivity mass is from the carriers' mean squared speed in those bands, by Boltzmann's weights. Their kT is set to two fifths of the phonons' energy, so that a parabolic band's current would be carried at that energy.", "For the coupling and the range of masses, a band is taken as a parabola in each direction, which understates α and the polaron's mass where it flattens further out. Where it doesn't reach the phonons' energy, the parabola is fitted where it comes nearest to that, and is rough. In the coupling, a split-off band counts by its Boltzmann factor at 300 K, or is left out if it's over 0.04 eV away and flat in some direction. A polaron's mass is the conductivity mass times the factor that Feynman's whole solution gives for the ellipsoid that best fits its band."]}, "run_times": {"this_property": ["r²SCAN DFPT Γ-point phonons, permittivity and Born charges with their ground state (22 atoms, 36 k-points, further k-points of its own for the field's response): 44 s on 16 vCPUs (AMD EPYC).", "r²SCAN single point with band energies, 2 runs (22 atoms, 36 k-points): 22 s (bands at 77 k-points) and 23 s (bands at 134 k-points) on 16 vCPUs (AMD EPYC).", "r²SCAN single point with band energies (22 atoms, 36 k-points, bands at 1 k-point): 27 s on 4 vCPUs (Intel Xeon).", "Together these used 26 vCPU-minutes."]}}